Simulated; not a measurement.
{"formula": "Ba4AsH5", "space_group": "C2/m", "property": "effective masses", "method": {"name": "r²SCAN+rVV10 without spin–orbit coupling or phonons, as the bare bands' conductivity masses, averaged over each edge's carriers at 300 K", "program": "The DFT code and BoltzTraP2 26.3.1", "known_error": "In our tests against HSE06 with spin–orbit coupling, r²SCAN's mean masses were 8% off for the electrons of 12 semiconductors and 13% off for the holes of nine, which were mostly too light."}, "notes": ["A carrier's mass is the harmonic mean over directions.", "The distance to the next band is the least at one k-point, among the states within 0.1 eV of the edge.", "Coordinates of k are in the reciprocal axes of the conventional cell.", "The remaining notes are on the crystal's structure and ground state.", "The gap in r²SCAN+rVV10 is typically 20 to 30% too narrow, by our tests."], "structure": {"cell": {"a": 14.815, "b": 4.462, "c": 7.666, "beta": 103.27}, "sites": [["Ba", "4i", 0.1481, 0, 0.3639], ["Ba", "4i", 0.3825, 0, 0.158], ["As", "2a", 0, 0, 0], ["H", "2c", 0, 0, 0.5], ["H", "4i", 0.2529, 0, 0.8096], ["H", "4i", 0.3335, 0, 0.4649]], "relaxed_in": "r²SCAN+rVV10", "starting_structure": "a calculated one from the Alexandria database"}, "values": {"electron_mass_mₑ": 1.0, "electron_masses_by_direction_mₑ": {"at 8° from the normal to the ab plane": 0.83, "along b": 0.9, "at 8° from a": 1.6}, "electron_density_of_states_mass_mₑ": 1.5, "effective_density_of_conduction_states_at_300_K_per_cm3": 4.5e+19, "conduction_bottom_at": "zone-boundary point k = (0.5, 0.5, −0.5)", "distance_to_the_next_conduction_band_eV": 0.19, "hole_mass_mₑ": 1.9, "hole_masses_by_direction_mₑ": {"along b": 0.68, "at 3° from the normal to the ab plane": 11, "at 3° from a": "over 50"}, "hole_density_of_states_mass_mₑ": 4.6, "effective_density_of_valence_states_at_300_K_per_cm3": 2.5e+20, "valence_top_at": "zone-boundary point k = (1, 0, −0.5)", "distance_to_the_next_valence_band_eV": 0.33}, "ground_state": {"method": "r²SCAN+rVV10", "program": "dft", "energy_above_hull_meV_per_atom": 80, "magnetic_order": "none"}, "run_times": {"this_property": ["r²SCAN+rVV10 single point with band energies, 5 runs (10 atoms, 36 k-points): from 3 s (bands at 64 k-points) to 30 s (bands at 320 k-points) on 16 vCPUs, summing to 75 s.", "BoltzTraP2, band interpolation and Boltzmann transport (10 atoms, 4 bands, 572 irreducible k-points): 5 s on 4 vCPUs (AMD EPYC).", "Together these used 20 vCPU-minutes."]}}